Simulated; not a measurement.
{"formula": "Mg3Zn13", "space_group": "Amm2", "property": "optical response and colour of a metal", "method": {"name": "r²SCAN", "program": "dft", "known_error": "In our tests on 21 metals, its reflectance near 633 nm missed the measured one by 4 percentage points in the median, but by 19 to 28 in copper, TiN and AuAl₂, and in an earlier test by 38 in VN."}, "notes": ["The spectrum is that of independent particles, without local fields or spin–orbit coupling. The free electrons' damping isn't calculated, but taken as 0.1 eV. The transitions between bands are smeared by 0.1 eV, and their lifetimes, which would smooth peaks and dips, are left out.", "A reflectance is a flat surface's at normal incidence, and the colour is that of its mirror reflection in daylight. They and ε are means over polarisations. The film is free-standing and has that mean ε, and the sunlight is AM1.5G. The sphere is far smaller than the wavelength, and a value for a range is a mean over photon energy. The dip is the lowest clear local minimum from 390 to 750 nm, and its place is only rough.", "The lowest plasmon is taken as the first energy at which ε₁ rises through zero with an ε₂ under 2, or under 5 if that zero is sharp. The strongest peak of energy loss can lie far higher. Over 8 eV ε₁ often grazes zero, so the plasmon can be many eV wide, and another zero could have counted. Its energy hasn't been tested against measurement."], "structure": {"cell": {"a": 7.851, "b": 7.896, "c": 7.958}, "sites": [["Mg", "2a", 0, 0, 0], ["Mg", "4c", 0.2566, 0, 0.2698], ["Zn", "2a", 0, 0, 0.5192], ["Zn", "2b", 0.5, 0, 0.0101], ["Zn", "2b", 0.5, 0, 0.5215], ["Zn", "4c", 0.2562, 0, 0.7575], ["Zn", "4d", 0, 0.2498, 0.7561], ["Zn", "4e", 0.5, 0.2433, 0.7658], ["Zn", "8f", 0.2579, 0.2509, 0.5155]], "relaxed_in": "r²SCAN", "starting_structure": "a calculated one from the Alexandria database"}, "values": {"unscreened_plasma_energy_of_free_electrons_eV": 8.46, "polarisation_of_plasmon_and_onset": "none, as they are those of the mean ε", "lowest_plasmon_eV": 12.01, "interband_onset_eV": null, "reflectance_percent": {"450 nm": 83, "550 nm": 86, "633 nm": 91, "650 nm": 91}, "permittivity_at_633_nm": {"ε1": -34, "ε2": 10}, "dip_in_reflectance": {"wavelength_nm": 480, "reflectance_percent": 80}, "interband_ε2": {"0.5 eV": 225, "0.75 eV": 112, "1 eV": 55, "1.25 eV": 28, "1.5 eV": 15, "2 eV": 9.2, "3 eV": 6.9, "5 eV": 1.4}, "plasmonic_quality_−ε1/ε2_at_633_nm": 3.3, "colour_CIELAB": {"L*": 94, "a*": 3, "b*": 2, "C*": 4}, "sunlight_absorbed_by_an_opaque_piece_percent": 10, "daylight_through_a_10_nm_film_percent": 20, "width_of_hyperbolic_range_eV": 0.0, "absorption_of_a_small_sphere_in_water_um2_per_um3": {"400 to 700 nm": 5.8, "700 to 1350 nm": 0.63}, "mean_interband_ε2_from_800_to_2500_nm": 74}, "ground_state": {"method": "r²SCAN", "program": "dft", "energy_above_hull_meV_per_atom": 113, "magnetic_order": "none"}, "notes_on_the_results": {"notes": ["The free electrons' plasma energy is 8.46 eV (8.5 along a, 8.4 along b and 8.4 along c). With the transitions between bands, the lowest plasmon lies at 12.01 eV, where the mean ε₁ rises through zero and ε₂, with the free electrons' part, is 0.60.", "Up to 8 eV, the mean ε₂ of the transitions between bands has a local peak of 13 at 2.6 eV. It is already over 1 at 0.3 eV, the lowest energy that is looked at, so no onset is given. A clear window, in which it stays under 1 just above the plasmon, is looked for only where the plasmon lies under 5 eV.", "At 633 nm, depending on the polarisation, it reflects 91% along a, 92% along b and 90% along c, a contrast of 3 points by the unrounded values.", "The absorption of a small sphere of it in water has no strong, clear peak between 0.5 and 5 eV, but rises to 82 μm² per μm³ by 5 eV. The sphere's plasmon needs ε₁ near −3.5 and a small ε₂."]}, "run_times": {"this_property": ["r²SCAN single point with independent-particle optics (16 atoms, 256 k-points, 170 bands, k·p interpolation between the k-points): 7.7 min on 4 vCPUs (Intel Xeon)."]}}